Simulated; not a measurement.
{"series": "On chlorides, heavier halides and chlorinated surfaces, CH₃COOH hands one CH₃COO to a metal atom, and leaves with one of the surface's halogen atoms", "what_changes": "the surface", "about": "These values are gathered from the members' own records, and the series may have further members that aren't given here. A pair of members is compared in the methods that have both. The methods disagree on it if two put it in opposite orders, each by more than any stated margin, and it's otherwise too close to tell if one is within that margin. Signs are counted likewise. A percentage is null where the mean size is within the margin. Agreement between methods doesn't show that they're right.", "quantities": [{"quantity": "the barrier from the lowest earlier minimum on the surface to the saddle, in eV", "methods_and_checks": ["A model of a step in thermal atomic layer etching. Materials and reagents are varied systematically, so this pair needn't be a known or workable etch. A star marks what is bound to the surface. Each gas is the one written molecule, though some would condense or form dimers, as those of Al and Ga do strongly. Plane-wave PAW DFT on slabs in the DFT code, with no zero-point terms. A learned potential proposed the structures, r²SCAN+rVV10 converged them, and any other method is a single point on those. This sort missed our check against the temperatures at which chlorosilanes begin to exchange Cl for F on fluoride powders, which tests only an order. Over 14 cases, the path's highest point over the free reagent in r²SCAN+rVV10 put 16 of 22 like pairs (73%) in the measured order, where the mark was 75% and chance gives 50%. No other reagent or sort of surface was tested. Si(CH₃)₄, which doesn't react, lay above SiCl₄ on 5 of the 5 fluorides that have both values, where the mark was 5 of 6. No single step's measured barrier was found. RPBE has no dispersion term, so can put a state that dispersion binds, as it does a large adsorbed molecule, far too high. The methods' agreement is therefore also counted without it. A search with twice the effort and another seed led DFT to a highest saddle or a product over 0.1 eV lower in 8 of 28 repeated cases (by up to 1.19 eV), and to another sort of outcome in 3. On bare oxides alone, it found a lower one in 4 of 7. "], "members": [{"member": "CuCl(110)", "note": "Cl* + CH₃COOH → CH₃COO* + HCl. H goes to a bridging Cl that isn't bonded to that Cu atom. Once the gas had left, the ligand moved to another atom. The path rises with no saddle."}, {"member": "MgCl₂(10-14)", "note": "Cl* + CH₃COOH → CH₃COO* + HCl. H goes to a bridging Cl of the same Mg atom. In r²SCAN+rVV10 this path's own products lie 0.4 eV above the saddle. Its own record lists a doubt.", "r²SCAN+rVV10": 0.79, "HSE06-D3(BJ)": 0.87, "rev-vdW-DF2": 0.77, "RPBE": 0.94, "ωB97M-V": 0.76}, {"member": "NiCl₂(10-14)", "note": "Cl* + CH₃COOH → CH₃COO* + HCl. H goes to a bridging Cl of the same Ni atom. In r²SCAN+rVV10 this path's own products lie 0.2 eV above the saddle.", "r²SCAN+rVV10": 1.15, "HSE06-D3(BJ)": 1.24, "rev-vdW-DF2": 1.19, "RPBE": 1.36, "ωB97M-V": 1.09}, {"member": "chlorinated monoclinic HfO₂(-111), with 9.2 Cl per nm²", "note": "Cl* + CH₃COOH → CH₃COO* + HCl. H goes to a bridging Cl of the same Hf atom. It's on the prepared surface, which can rebuild to a lower form. Its own record lists a doubt.", "r²SCAN+rVV10": 1.3, "HSE06-D3(BJ)": 1.34, "rev-vdW-DF2": 1.15, "RPBE": 0.83, "ωB97M-V": 1.51}], "agreement": {"margin": 0.03, "all methods but RPBE": {"on_each_member's_sign": {"agree": 3, "disagree": 0}, "on_each_pair's_order": {"agree": 2, "disagree": 1}}, "all methods": {"on_each_member's_sign": {"agree": 3, "disagree": 0}, "on_each_pair's_order": {"agree": 1, "disagree": 2}}, "HSE06-D3(BJ) against r²SCAN+rVV10": {"on_each_member's_sign": {"agree": 3, "disagree": 0}, "on_each_pair's_order": {"agree": 3, "disagree": 0}, "mean_difference": 0.07, "mean_absolute_difference_as_percent_of_the_mean_size": 6.5, "mean_absolute_difference_in_changes_between_members_as_percent_of_their_mean_size": 9.8}, "rev-vdW-DF2 against r²SCAN+rVV10": {"on_each_member's_sign": {"agree": 3, "disagree": 0}, "on_each_pair's_order": {"agree": 2, "disagree": 1}, "mean_difference": -0.0433, "mean_absolute_difference_as_percent_of_the_mean_size": 6.5, "mean_absolute_difference_in_changes_between_members_as_percent_of_their_mean_size": 37.3}, "ωB97M-V against r²SCAN+rVV10": {"on_each_member's_sign": {"agree": 3, "disagree": 0}, "on_each_pair's_order": {"agree": 3, "disagree": 0}, "mean_difference": 0.04, "mean_absolute_difference_as_percent_of_the_mean_size": 9.3, "mean_absolute_difference_in_changes_between_members_as_percent_of_their_mean_size": 52.9}, "RPBE against r²SCAN+rVV10": {"on_each_member's_sign": {"agree": 3, "disagree": 0}, "on_each_pair's_order": {"agree": 1, "disagree": 2}, "mean_difference": -0.0367, "mean_absolute_difference_as_percent_of_the_mean_size": 25.6, "mean_absolute_difference_in_changes_between_members_as_percent_of_their_mean_size": 133.3}}}, {"quantity": "the largest rise on the whole way from the reactants to the products, any desorption included, in eV", "methods_and_checks": ["A model of a step in thermal atomic layer etching. Materials and reagents are varied systematically, so this pair needn't be a known or workable etch. A star marks what is bound to the surface. Each gas is the one written molecule, though some would condense or form dimers, as those of Al and Ga do strongly. Plane-wave PAW DFT on slabs in the DFT code, with no zero-point terms. A learned potential proposed the structures, r²SCAN+rVV10 converged them, and any other method is a single point on those. This sort missed our check against the temperatures at which chlorosilanes begin to exchange Cl for F on fluoride powders, which tests only an order. Over 14 cases, the path's highest point over the free reagent in r²SCAN+rVV10 put 16 of 22 like pairs (73%) in the measured order, where the mark was 75% and chance gives 50%. No other reagent or sort of surface was tested. Si(CH₃)₄, which doesn't react, lay above SiCl₄ on 5 of the 5 fluorides that have both values, where the mark was 5 of 6. No single step's measured barrier was found. RPBE has no dispersion term, so can put a state that dispersion binds, as it does a large adsorbed molecule, far too high. The methods' agreement is therefore also counted without it. A search with twice the effort and another seed led DFT to a highest saddle or a product over 0.1 eV lower in 8 of 28 repeated cases (by up to 1.19 eV), and to another sort of outcome in 3. On bare oxides alone, it found a lower one in 4 of 7. "], "members": [{"member": "CuCl(110)", "note": "Cl* + CH₃COOH → CH₃COO* + HCl. H goes to a bridging Cl that isn't bonded to that Cu atom. Once the gas had left, the ligand moved to another atom. Its path ends far above the lowest product."}, {"member": "MgCl₂(10-14)", "note": "Cl* + CH₃COOH → CH₃COO* + HCl. H goes to a bridging Cl of the same Mg atom. In r²SCAN+rVV10 this path's own products lie 0.4 eV above the saddle. Its rise runs up to a product that has a lower form."}, {"member": "NiCl₂(10-14)", "note": "Cl* + CH₃COOH → CH₃COO* + HCl. H goes to a bridging Cl of the same Ni atom. In r²SCAN+rVV10 this path's own products lie 0.2 eV above the saddle.", "r²SCAN+rVV10": 1.32, "HSE06-D3(BJ)": 1.33, "rev-vdW-DF2": 1.24, "RPBE": 1.36, "ωB97M-V": 1.24}, {"member": "chlorinated monoclinic HfO₂(-111), with 9.2 Cl per nm²", "note": "Cl* + CH₃COOH → CH₃COO* + HCl. H goes to a bridging Cl of the same Hf atom. It's on the prepared surface, which can rebuild to a lower form. Its own record lists a doubt.", "r²SCAN+rVV10": 1.3, "HSE06-D3(BJ)": 1.34, "rev-vdW-DF2": 1.15, "RPBE": 1.17, "ωB97M-V": 1.51}], "agreement": {"margin": 0.03, "all methods but RPBE": {"on_each_member's_sign": {"agree": 2, "disagree": 0}, "on_each_pair's_order": {"agree": 0, "disagree": 1}}, "all methods": {"on_each_member's_sign": {"agree": 2, "disagree": 0}, "on_each_pair's_order": {"agree": 0, "disagree": 1}}, "HSE06-D3(BJ) against r²SCAN+rVV10": {"on_each_member's_sign": {"agree": 2, "disagree": 0}, "on_each_pair's_order": {"agree": 0, "disagree": 0, "too_close_to_tell": 1}, "mean_difference": 0.025, "mean_absolute_difference_as_percent_of_the_mean_size": 1.9, "mean_absolute_difference_in_changes_between_members_as_percent_of_their_mean_size": null}, "rev-vdW-DF2 against r²SCAN+rVV10": {"on_each_member's_sign": {"agree": 2, "disagree": 0}, "on_each_pair's_order": {"agree": 0, "disagree": 0, "too_close_to_tell": 1}, "mean_difference": -0.115, "mean_absolute_difference_as_percent_of_the_mean_size": 8.8, "mean_absolute_difference_in_changes_between_members_as_percent_of_their_mean_size": null}, "ωB97M-V against r²SCAN+rVV10": {"on_each_member's_sign": {"agree": 2, "disagree": 0}, "on_each_pair's_order": {"agree": 0, "disagree": 0, "too_close_to_tell": 1}, "mean_difference": 0.065, "mean_absolute_difference_as_percent_of_the_mean_size": 11.1, "mean_absolute_difference_in_changes_between_members_as_percent_of_their_mean_size": null}, "RPBE against r²SCAN+rVV10": {"on_each_member's_sign": {"agree": 2, "disagree": 0}, "on_each_pair's_order": {"agree": 0, "disagree": 0, "too_close_to_tell": 1}, "mean_difference": -0.045, "mean_absolute_difference_as_percent_of_the_mean_size": 6.5, "mean_absolute_difference_in_changes_between_members_as_percent_of_their_mean_size": null}}}, {"quantity": "the saddle's energy from the gas, in eV", "methods_and_checks": ["A model of a step in thermal atomic layer etching. Materials and reagents are varied systematically, so this pair needn't be a known or workable etch. A star marks what is bound to the surface. Each gas is the one written molecule, though some would condense or form dimers, as those of Al and Ga do strongly. Plane-wave PAW DFT on slabs in the DFT code, with no zero-point terms. A learned potential proposed the structures, r²SCAN+rVV10 converged them, and any other method is a single point on those. This sort missed our check against the temperatures at which chlorosilanes begin to exchange Cl for F on fluoride powders, which tests only an order. Over 14 cases, the path's highest point over the free reagent in r²SCAN+rVV10 put 16 of 22 like pairs (73%) in the measured order, where the mark was 75% and chance gives 50%. No other reagent or sort of surface was tested. Si(CH₃)₄, which doesn't react, lay above SiCl₄ on 5 of the 5 fluorides that have both values, where the mark was 5 of 6. No single step's measured barrier was found. RPBE has no dispersion term, so can put a state that dispersion binds, as it does a large adsorbed molecule, far too high. The methods' agreement is therefore also counted without it. A search with twice the effort and another seed led DFT to a highest saddle or a product over 0.1 eV lower in 8 of 28 repeated cases (by up to 1.19 eV), and to another sort of outcome in 3. On bare oxides alone, it found a lower one in 4 of 7. "], "members": [{"member": "CuCl(110)", "note": "Cl* + CH₃COOH → CH₃COO* + HCl. H goes to a bridging Cl that isn't bonded to that Cu atom. Once the gas had left, the ligand moved to another atom. The path rises with no saddle."}, {"member": "MgCl₂(10-14)", "note": "Cl* + CH₃COOH → CH₃COO* + HCl. H goes to a bridging Cl of the same Mg atom. In r²SCAN+rVV10 this path's own products lie 0.4 eV above the saddle. Its own record lists a doubt.", "r²SCAN+rVV10": -0.37, "HSE06-D3(BJ)": -0.25, "rev-vdW-DF2": -0.27, "RPBE": 0.36, "ωB97M-V": -0.37}, {"member": "NiCl₂(10-14)", "note": "Cl* + CH₃COOH → CH₃COO* + HCl. H goes to a bridging Cl of the same Ni atom. In r²SCAN+rVV10 this path's own products lie 0.2 eV above the saddle.", "r²SCAN+rVV10": 0.08, "HSE06-D3(BJ)": 0.28, "rev-vdW-DF2": 0.31, "RPBE": 1.02, "ωB97M-V": 0.07}, {"member": "chlorinated monoclinic HfO₂(-111), with 9.2 Cl per nm²", "note": "Cl* + CH₃COOH → CH₃COO* + HCl. H goes to a bridging Cl of the same Hf atom. It's on the prepared surface, which can rebuild to a lower form. Its own record lists a doubt.", "r²SCAN+rVV10": 0.63, "HSE06-D3(BJ)": 0.7, "rev-vdW-DF2": 0.6, "RPBE": 1.17, "ωB97M-V": 0.84}], "agreement": {"margin": 0.03, "all methods but RPBE": {"on_each_member's_sign": {"agree": 3, "disagree": 0}, "on_each_pair's_order": {"agree": 3, "disagree": 0}}, "all methods": {"on_each_member's_sign": {"agree": 2, "disagree": 1}, "on_each_pair's_order": {"agree": 3, "disagree": 0}}, "HSE06-D3(BJ) against r²SCAN+rVV10": {"on_each_member's_sign": {"agree": 3, "disagree": 0}, "on_each_pair's_order": {"agree": 3, "disagree": 0}, "mean_difference": 0.13, "mean_absolute_difference_as_percent_of_the_mean_size": 36.1, "mean_absolute_difference_in_changes_between_members_as_percent_of_their_mean_size": 13.0}, "rev-vdW-DF2 against r²SCAN+rVV10": {"on_each_member's_sign": {"agree": 3, "disagree": 0}, "on_each_pair's_order": {"agree": 3, "disagree": 0}, "mean_difference": 0.1, "mean_absolute_difference_as_percent_of_the_mean_size": 33.3, "mean_absolute_difference_in_changes_between_members_as_percent_of_their_mean_size": 26.0}, "ωB97M-V against r²SCAN+rVV10": {"on_each_member's_sign": {"agree": 3, "disagree": 0}, "on_each_pair's_order": {"agree": 3, "disagree": 0}, "mean_difference": 0.0667, "mean_absolute_difference_as_percent_of_the_mean_size": 20.4, "mean_absolute_difference_in_changes_between_members_as_percent_of_their_mean_size": 22.0}, "RPBE against r²SCAN+rVV10": {"on_each_member's_sign": {"agree": 2, "disagree": 1}, "on_each_pair's_order": {"agree": 3, "disagree": 0}, "mean_difference": 0.737, "mean_absolute_difference_as_percent_of_the_mean_size": 204.6, "mean_absolute_difference_in_changes_between_members_as_percent_of_their_mean_size": 40.0}}}, {"quantity": "the adsorption energy, in eV"}, {"quantity": "the reaction energy, in eV"}]}